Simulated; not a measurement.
{"formula": "In2NpCl6", "space_group": "P4_2/mnm", "property": "refractive index and optical absorption", "method": {"name": "r²SCAN+rVV10 by independent particles, moved to HSE06's gap, without excitons, local fields, phonons or spin–orbit coupling", "program": "dft", "known_error": "We have no test on magnets, and in our tests on 54 other crystals with direct gaps over 1.2 eV, it missed the refractive index measured below the gap by 3% on average."}, "notes": ["Spin–orbit coupling, which is left out, splits a partly filled f shell, and may change the gap and this spectrum markedly.", "The onsets share the error of HSE06's gap. We have no test on such magnets, and in our tests on four magnetic dioxides of actinides HSE06 missed the measured gap by 0.3 eV on average.", "The remaining notes are on the crystal's structure and ground state.", "A partly filled 5f shell has several states in r²SCAN, and a calculation can end in one that is up to 0.1 eV per atom above the lowest, with another gap and another ranking of the magnetic orders.", "The ground state's moments on neptunium are the spins alone, without the orbital moments that spin–orbit coupling brings. The real moments on neptunium, and their order, may be quite different, or they may vanish.", "r²SCAN puts the filled 5f levels of neptunium too high and the empty ones too low, so the real gap may be much wider than r²SCAN's, as it was by 1.5 to 2 eV in our tests of three dioxides.", "r²SCAN+rVV10 can choose the wrong magnetic order, or give one to a crystal that really has none."], "caution": "Some of these results are doubtful; see the notes after them.", "structure": {"cell": {"a": 6.826, "c": 13.416}, "sites": [["In", "4e", 0, 0, 0.3337], ["Np", "2a", 0, 0, 0], ["Cl", "4f", 0.2705, 0.2705, 0], ["Cl", "8j", 0.316, 0.316, 0.3565]], "relaxed_in": "r²SCAN+rVV10", "starting_structure": "a calculated one from the Open Quantum Materials Database"}, "values": {"refractive_index_at_long_wavelengths": 1.96, "electronic_permittivity": 3.83, "refractive_index_at_589_nm": 2.16, "refractive_index_at_589_nm_by_polarisation": {"across c": 2.15, "along c": 2.19}, "birefringence_at_long_wavelengths": 0.031, "birefringence_at_589_nm": 0.035, "abbe_number": null, "onset_of_direct_absorption_at_1_per_μm_eV": 1.98, "onset_above_band_gap_eV": 0.17, "onset_of_direct_absorption_at_10_per_μm_eV": 2.64, "direct_absorption_at_589_nm_per_μm": 1.9, "efficiency_of_an_ideal_solar_cell_0.5_μm_thick_by_direct_absorption_percent": 21.0}, "ground_state": {"method": "r²SCAN+rVV10", "program": "dft", "energy_above_hull_meV_per_atom": 150, "magnetic_order": "antiferromagnetic", "kind_of_order_is_decided_in_this_method": false}, "notes_on_the_results": {"notes": ["Every transition is moved up by 0.91 eV, which makes the least direct gap 1.82 eV, as in HSE06. That is also its band gap, to within 0.02 eV.", "The transition across r²SCAN+rVV10's least direct gap is forbidden or nearly so: its Kane energy 2|p|²/m is under 0.01 eV. The first transition at that point whose mean Kane energy is 1 eV or more lies 2.69 eV higher.", "Some polarisation reaches 1 per μm at 1.95 eV, and at 2.07 eV all of them do, a spread of 0.12 eV. By axis, it is first reached at 1.97 eV across c and 2.00 eV along c.", "Up to 9 eV, the mean ε₂, smoothed by 0.1 eV, has peaks of 1.8 at 2.7 eV, 1.0 at 4.2 eV, 5.0 at 5.7 eV and 4.4 at 7.8 eV.", "Light of 589 nm lies above the direct gap, so the index there is the real part of a complex one, which we haven't tested and which can change fast with the wavelength. The mean index rises by 0.0391 from 656 to 486 nm, for an Abbe number of 29.8, which doesn't count, since the crystal absorbs at or near those wavelengths.", "Sunlight (AM1.5G) offers 19.3 mA/cm² above the band gap of 1.81 eV, of which a film 500 nm thick on a mirror, with no reflection at its front, absorbs 15.1. With only the radiative loss of a perfect absorber with that gap, a film's efficiency would be 21.0%. That is as uncertain as the absorption near the edge.", "The shift exceeds the gap that it corrects, so the strength of the absorption near the edge is uncertain. Where that absorption is strong, the index is uncertain too, even at long wavelengths. In a magnet one shift for all transitions is crude, and those within an ion's own shell, which colour many such crystals, are missing. With Np, spin–orbit coupling could lower the edge by anything from almost nothing to about 1.2 eV, and no value from this spectrum is corrected for that. If p, d or f levels of Np form a band edge, spin–orbit coupling mixes them, which can brighten a weak or forbidden transition, though not one that parity forbids, and can shrink the spread between polarisations. r²SCAN+rVV10 misplaces the f levels of Np, so the transitions from or to them are unreliable.", "The order of its spins splits polarisations that the given structure makes alike, so the spread of the onsets is unsure, and the birefringence may owe something to that order.", "The remaining notes are on the crystal's structure and ground state.", "The magnetic order is undecided, since the lowest states are too close to rank with confidence.", "The gap depends on the order: in r²SCAN+rVV10 and on the same k-points, another state, with a net moment of 3.0 μB per formula unit, has a gap that is 0.17 eV narrower."]}, "run_times": {"this_property": ["HSE06 single point with band energies, 2 runs (36 atoms, 4 k-points, bands at 4 k-points, spin-polarised): 22 to 30 min each on 32 vCPUs (Intel Xeon).", "PBEsol+U single point, 2 runs (36 atoms, 4 k-points, spin-polarised): 62 s to 3.5 min each on 4 vCPUs (Intel Xeon).", "PBEsol+U search for the lowest filling of the orbitals (36 atoms, 4 k-points, spin-polarised, light settings): 11 min on 16 vCPUs (Intel Xeon).", "r²SCAN+rVV10 single point with independent-particle optics, 2 runs (36 atoms, 32 k-points, spin-polarised): 2.1 min (1 k-point for the optics, 108 empty bands) and 74 min (260 empty bands, k·p interpolation between the k-points) on 16 vCPUs (Intel Xeon).", "Together these used 51 vCPU-hours."]}}